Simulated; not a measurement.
{"formula": "CaHfNbIr2", "space_group": "I-4m2", "property": "Mössbauer parameters", "of": {"nucleus": "193Ir"}, "method": {"name": "r²SCAN", "program": "dft", "known_error": "These runs use's own PAW data, which differ from the ground state's."}, "notes": ["Spin–orbit coupling is left out, which can move the gradients at and beside Hf and Ir. In our tests it moved some heavy elements' by next to nothing, and Bi's in Bi₂Se₃ by over half."], "values": {"sites": {"Ir": {"isomer_shift_mm_per_s": 2.82, "quadrupole_splitting_mm_per_s": -3.69, "Vzz_1e21_V_per_m2": -23.7, "asymmetry": 0.22, "Vzz_axis": "along c (towards a neighbouring Ir)"}}}, "structure": {"cell": {"a": 4.463, "c": 10.661}, "sites": [["Ca", "2a", 0, 0, 0], ["Hf", "2c", 0, 0.5, 0.25], ["Nb", "2d", 0, 0.5, 0.75], ["Ir", "4e", 0, 0, 0.3797]], "relaxed_in": "r²SCAN", "starting_structure": "a calculated one from the Alexandria database"}, "ground_state": {"method": "r²SCAN", "program": "dft", "energy_above_hull_meV_per_atom": 8, "magnetic_order": "none"}, "notes_on_the_results": {"notes": ["The parameters are for atoms at rest. Velocities are for the γ ray of 73 keV. The splitting has the sign of eQVzz, for the ground level's tabulated quadrupole moment Q of +751 mb (Stone, IAEA, INDC(NDS)-0833, 2021).", "By Löwdin's projections in the DFT code, Ir's d orbitals hold 7.95 electrons, and dxy + dx²−y² − (dxz + dyz)/2 − dz² is +0.02, with z along the axis of Vzz. These counts move charge from anions to cations, so they compare only between sites with like neighbours, and to about 0.03 electron. A positive imbalance makes Vzz more positive, but uneven p orbitals, which aren't counted, often outweigh it.", "The isomer shift is against Ir metal, from the density at the nucleus by a straight line that is fitted to the measured shifts of 7 sites. So few sites make the known error itself unsure, and five of them are complex ions, which we calculated in salts of our own choice."]}, "run_times": {"this_property": ["r²SCAN single point with electric field gradients (5 atoms, 3,888 k-points): 2.5 min on 4 vCPUs (Intel Xeon).", "r²SCAN single point with electric field gradients on a coarser k-mesh as a check (5 atoms, 1,728 k-points): 90 s on 4 vCPUs (Intel Xeon).", "r²SCAN single point (5 atoms, 864 k-points): 27 s on 4 vCPUs (AMD EPYC).", "Together these used 18 vCPU-minutes."]}}